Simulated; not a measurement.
{"formula": "Ba2Mg7", "space_group": "R-3m", "property": "plasma frequency and Fermi velocity", "method": {"name": "r²SCAN", "program": "The DFT code and BoltzTraP2 26.3.1", "known_error": "In our tests on 28 metals, its plasma frequencies missed the measured ones by 13% in the median and were mostly too high, most of all in the magnets Fe and FeSn, at 1.7 and 2.6 times the measured."}, "notes": ["BoltzTraP2 interpolated the bands from 2317 irreducible k-points. The sums over the Fermi surface are at 300 K, without spin–orbit coupling. The plasma frequency is Drude's, unscreened. All electrons are taken to have one mean free path λ, which isn't calculated. Correlations that make electrons heavier are left out."], "structure": {"cell": {"a": 6.466, "c": 46.175}, "sites": [["Ba", "6c", 0, 0, 0.3483], ["Ba", "6c", 0, 0, 0.4466], ["Mg", "3a", 0, 0, 0], ["Mg", "6c", 0, 0, 0.1126], ["Mg", "6c", 0, 0, 0.2205], ["Mg", "9d", 0.5, 0, 0.5], ["Mg", "18h", 0.1673, 0.8327, 0.7249]], "relaxed_in": "r²SCAN", "starting_structure": "a calculated one from the Alexandria database"}, "values": {"plasma_frequency_eV": 2.98, "rms_fermi_velocity_1e5_m_per_s": 3.88, "resistivity_times_mean_free_path_1e-16_ohm_m2": 23.7, "lowest_plasma_frequency_eV": 2.56, "highest_plasma_frequency_eV": 3.17, "resistivity_times_mean_free_path_along_best_axis_1e-16_ohm_m2": 22.0, "resistivity_times_mean_free_path_along_worst_axis_1e-16_ohm_m2": 28.1}, "ground_state": {"method": "r²SCAN", "program": "dft", "energy_above_hull_meV_per_atom": 17, "magnetic_order": "none"}, "notes_on_the_results": {"notes": ["The plasma frequency is 3.17 eV in the ab plane and 2.56 along c, with a root mean square of 2.98. On their own k-mesh, these sums have 0.70 states per eV and atom at the Fermi level.", "The resistivity times λ is 22.0 × 10⁻¹⁶ Ω m² in the ab plane and 28.1 along c, with a harmonic mean of 23.7."]}, "run_times": {"this_property": ["r²SCAN single point with band energies, 12 runs (18 atoms, 100 k-points): from 12 s (bands at 20 k-points) to 1.7 min (bands at 1,159 k-points) on 16 vCPUs (AMD EPYC), summing to 11 min.", "BoltzTraP2, band interpolation and Boltzmann transport, 6 runs (18 atoms, 12 bands): from 2 s (20 irreducible k-points) to 42 s (2,317 irreducible k-points) on 4 vCPUs (AMD EPYC), summing to 62 s.", "Together these used 2.9 vCPU-hours."]}}